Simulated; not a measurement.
{"formula": "Ba2Ir3O9", "space_group": "I23", "property": "band gap", "method": {"name": "HSE06, without phonons or spin–orbit coupling", "program": "dft", "known_error": "In our tests HSE06 left no gap in two magnets that are measured to have one of about 1 eV or more."}, "notes": ["The calculation keeps the crystal's symmetry, so it could miss a gap that needs orbitals or charges to order, or atoms to pair.", "Spin–orbit coupling, which is left out, can open a gap in a partly filled 4d or 5d shell.", "An atomic sphere holds only a third to three quarters of a 4d or 5d ion's spin.", "The remaining notes are on the crystal's structure and ground state.", "Without a U, r²SCAN can turn an insulating oxide or halide with moments into a metal.", "The magnetic orders were compared without spin–orbit coupling, which is strong on Ir, and can change which is lowest.", "r²SCAN can give a metal moments that are too large, or that the real one lacks, and can choose the wrong order."], "caution": "Some of these results are doubtful; see the notes after them.", "structure": {"cell": {"a": 9.452}, "sites": [["Ba", "8c", 0.1893, 0.1893, 0.1893], ["Ir", "12e", 0.3433, 0.5, 0], ["O", "12d", 0.3597, 0, 0], ["O", "24f", 0.0155, 0.3425, 0.7054]], "relaxed_in": "r²SCAN", "starting_structure": "a calculated one from the Materials Project"}, "values": {"band_gap_eV": 0.0, "sizes_of_the_largest_moments_within_atomic_spheres_μB": {"Ir": 0.72, "O": 0.18}}, "ground_state": {"method": "r²SCAN", "program": "dft", "energy_above_hull_meV_per_atom": 0, "band_gap_eV": 0.0, "band_gap_with_spin_orbit_eV": 0.0, "magnetic_order": "antiferromagnetic"}, "notes_on_the_results": {"notes": ["HSE06's run for the gap ends with other moments than the ground state's: the net moment per formula unit goes from 0.00 to 0.50 μB.", "The remaining notes are on the crystal's structure and ground state.", "Spin–orbit coupling takes the ground state's largest spin moment from 0.33 to 0.16 μB."]}, "run_times": {"this_property": ["HSE06 single point with band energies, 2 runs (56 atoms, 2×2×2 k-mesh, bands at 1 k-point, spin-polarised): 7.7 to 27 min each on 32 vCPUs (AMD EPYC).", "PBEsol+U single point, 4 runs (56 atoms, 4 k-points, spin-polarised): 28 to 83 s each on 4 vCPUs (Intel Xeon), summing to 3.0 min.", "PBEsol+U search for the lowest filling of the orbitals (56 atoms, 4 k-points, spin-polarised, light settings): 4.0 min on 4 vCPUs (AMD EPYC).", "Together these used 19 vCPU-hours."]}}